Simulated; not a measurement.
{"formula": "AgFeSe2", "space_group": "I-42d", "property": "relaxed structure and ground state", "method": {"name": "PBE", "program": "VASP 6.6.1", "in_general": "The crystal is relaxed with density functional theory in VASP, a plane-wave PAW code, using PBE, a GGA functional, with spin. DFT starts from a learned potential's guess (PET-MAD or PET-OMat) where that lies near the starting structure, and from the starting structure too where the guess goes far. A few collinear magnetic orders are tried wherever a moment survives, and the relaxation keeps the starting symmetry unless such an order lowers it. All this is at 0 K, for perfectly ordered crystals, without zero-point energy, spin–orbit coupling, a Hubbard U or long-range dispersion forces. VASP gives the energies, forces and stresses, and our own optimiser moves the atoms and the cell, with the stress corrected for the finite cutoff."}, "structure": {"cell": {"a": 5.917, "c": 11.037}, "sites": [["Ag", "4a", 0, 0, 0], ["Fe", "4b", 0, 0, 0.5], ["Se", "8d", 0.2922, 0.25, 0.125]], "relaxed_in": "PBE", "starting_structure": "a calculated one from the Alexandria database", "before_relaxation": {"space_group": "I-42d", "cell": {"a": 5.92, "c": 11.084}, "sites": [["Ag", "4a", 0, 0, 0], ["Fe", "4b", 0, 0, 0.5], ["Se", "8d", 0.2869, 0.25, 0.125]]}}, "values": {"volume_Å3_per_atom": 24.15, "density_g_per_cm3": 5.53, "formation_energy_eV_per_atom": -0.175, "band_gap_eV": 0.1, "least_direct_gap_eV": 0.44, "magnetic_order": "antiferromagnetic", "net_spin_moment_μB_per_formula_unit": 0.0, "largest_atomic_spin_moment_μB": 3.09}, "notes_on_the_results": {"notes": ["Relaxed AgFeSe₂: space group I-42d, 8 atoms in the primitive cell, 24.15 Å³ per atom, 5.53 g/cm³", "Neighbours: Ag has 4 Se at 2.66 Å [AgSe₄ tetrahedron, angles 106 to 118°]. Fe has 4 Se at 2.37 Å [FeSe₄ tetrahedron]. Se has 2 Fe at 2.37 Å (117° apart) and 2 Ag at 2.66 Å.", "Formation energy: −0.175 eV per atom, from fcc Ag (space group Fm-3m), ferromagnetic bcc Fe (space group Im-3m) and trigonal Se (space group P3_121).", "Magnetism: antiferromagnetic, with no net moment. Spins are opposed in all of the Fe–Fe pairs at 4.05 Å. The spins form alternating (001) layers, 2.8 Å apart. The moments within atomic spheres, whose radii are about 0.4 of each atom's shortest bond and so grow with it, are Fe ±3.09 μB.", "This is the lowest state found from 11 collinear starts. On the structure relaxed from parallel spins, rougher runs with fewer k-points give the states these energies in meV per Fe, by the share of Fe–Fe pairs that are opposed: this order (all at 4.06 Å and none at 5.92 Å), −415; 3/4 at 4.06 Å and half at 5.92 Å, −343; half at 4.06 Å and all at 5.92 Å, −239; half at 4.06 Å and none at 5.92 Å, −233; parallel, 0. With each relaxed and with the full k-points, this state lies 427 meV per Fe below parallel spins. The list leaves out further states, from −127 up. In the list, the states at −233 and 0 are metals.", "Band gap (PBE): 0.10 eV, indirect, from the zone-boundary point k = (0.5, 0.5, 0) to the zone-boundary point k = (0, 0, 1). The least direct gap is 0.44 eV, at the zone-boundary point k = (0, 0, 1). Here k is in the reciprocal axes of the conventional cell."]}, "run_times": {"this_calculation": ["The learned potential PET-OMat, first guess at the structure, which DFT may not use (8 atoms): 9 s on 4 vCPUs (AMD EPYC).", "VASP, PBE single point, 12 runs (8 atoms): from 40 s (147 k-points, light settings) to 2.5 min (245 k-points, spin-polarised) on 16 vCPUs, summing to 18 min.", "VASP, PBE single point, 4 runs (16 atoms, 64 k-points, spin-polarised, light settings): 2.0 to 3.5 min each on 32 vCPUs, summing to 11 min.", "The learned potential PET-OMat, finite-difference Hessian to precondition DFT's relaxation, 2 runs (8 atoms): 9 s each on 4 vCPUs (AMD EPYC).", "VASP, PBE relaxation, 2 runs (8 atoms, spin-polarised): 2.9 min (75 k-points, 4 steps) and 4.7 min (5×5×5 k-mesh, 2 steps) on 16 vCPUs (AMD EPYC).", "VASP, PBE single point with band energies (8 atoms, 5×5×5 k-mesh, bands at 117 k-points, spin-polarised): 6.0 min on 16 vCPUs (Intel Xeon).", "Together these used 14 vCPU-hours."]}}